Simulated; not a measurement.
{"formula": "Ca4PdAg2", "space_group": "R-3m", "property": "optical response and colour of a metal", "method": {"name": "r²SCAN", "program": "dft", "known_error": "In our tests on 21 metals, its reflectance near 633 nm missed the measured one by 4 percentage points in the median, but by 19 to 28 in copper, TiN and AuAl₂, and in an earlier test by 38 in VN."}, "notes": ["The spectrum is that of independent particles, without local fields or spin–orbit coupling. The free electrons' damping isn't calculated, but taken as 0.1 eV. The transitions between bands are smeared by 0.1 eV, and their lifetimes, which would smooth peaks and dips, are left out.", "A reflectance is a flat surface's at normal incidence, and the colour is that of its mirror reflection in daylight. They and ε are means over polarisations. The film is free-standing and has that mean ε, and the sunlight is AM1.5G. The sphere is far smaller than the wavelength, and a value for a range is a mean over photon energy. The dip is the lowest clear local minimum from 390 to 750 nm, and its place is only rough.", "r²SCAN puts the filled d bands of Ag too high, so any transitions from them begin too low, in a true metal by some tenths of an eV.", "The lowest plasmon is taken as the first energy at which ε₁ rises through zero with an ε₂ under 2, or under 5 if that zero is sharp. The strongest peak of energy loss can lie far higher. Over 8 eV ε₁ often grazes zero, so the plasmon can be many eV wide, and another zero could have counted. Its energy hasn't been tested against measurement."], "structure": {"cell": {"a": 5.112, "c": 25.302}, "sites": [["Ca", "6c", 0, 0, 0.1228], ["Ca", "6c", 0, 0, 0.3726], ["Pd", "3a", 0, 0, 0], ["Ag", "6c", 0, 0, 0.2507]], "relaxed_in": "r²SCAN", "starting_structure": "a calculated one from the Alexandria database"}, "values": {"unscreened_plasma_energy_of_free_electrons_eV": 3.65, "least_unscreened_plasma_energy_over_polarisations_eV": 3.46, "polarisation_of_plasmon_and_onset": "none, as they are those of the mean ε", "lowest_plasmon_eV": 9.81, "interband_onset_eV": null, "reflectance_percent": {"450 nm": 50, "550 nm": 66, "633 nm": 68, "650 nm": 69}, "permittivity_at_633_nm": {"ε1": -8.8, "ε2": 7.9}, "dip_in_reflectance": {"wavelength_nm": 440, "reflectance_percent": 46}, "interband_ε2": {"0.5 eV": 77, "0.75 eV": 81, "1 eV": 38, "1.25 eV": 16, "1.5 eV": 10, "2 eV": 7.5, "3 eV": 4.2, "5 eV": 3.2}, "plasmonic_quality_−ε1/ε2_at_633_nm": 1.1, "colour_CIELAB": {"L*": 85, "a*": -5, "b*": 11, "C*": 12}, "sunlight_absorbed_by_an_opaque_piece_percent": 30, "daylight_through_a_10_nm_film_percent": 49, "width_of_hyperbolic_range_eV": 0.0, "absorption_of_a_small_sphere_in_water_um2_per_um3": {"400 to 700 nm": 48, "700 to 1350 nm": 5.1}, "mean_interband_ε2_from_800_to_2500_nm": 44}, "ground_state": {"method": "r²SCAN", "program": "dft", "energy_above_hull_meV_per_atom": 75, "magnetic_order": "none"}, "notes_on_the_results": {"notes": ["The free electrons' plasma energy is 3.65 eV (3.7 across c and 3.5 along c). The mean ε₁ first rises through zero at 0.47 eV, but with an ε₂ of 86 that is too damped to count as a plasmon. The lowest zero that is sharp, or has little loss, is the plasmon at 9.81 eV.", "Up to 8 eV, the mean ε₂ of the transitions between bands has local peaks of 95 at 0.6 eV, 3.5 at 4.8 eV and 4.5 at 5.6 eV. It is already over 1 at 0.3 eV, the lowest energy that is looked at, so no onset is given. A clear window, in which it stays under 1 just above the plasmon, is looked for only where the plasmon lies under 5 eV.", "Between 0.5 and 5 eV, a small sphere of it in water absorbs with its most prominent peak at 3.23 eV, where its cross-section for each volume is 101 μm² per μm³ and ε is −2.4 + 2.9i. The sphere's plasmon needs ε₁ near −3.5 and a small ε₂.", "From 0.37 eV to 0.61 eV, ε₁ is negative for one polarisation and positive for another, and that is the widest of several such stretches. But to count as hyperbolic it has to be larger in size than ε₂ in both, and no such range is 0.05 eV wide. Within that stretch it comes nearest at 0.42 eV, where ε is −21 + 91i across c and 17 + 79i along c."]}, "run_times": {"this_property": ["r²SCAN single point with independent-particle optics (7 atoms, 392 k-points, 128 bands, k·p interpolation between the k-points): 84 s on 4 vCPUs (AMD EPYC)."]}}